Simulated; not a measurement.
{"material": "amorphous Dy₂Ti₂O₇ on Ge₇Sn", "family": "amorphous insulators on silicon, germanium and other cubic channels", "design": {"channel": "Ge7Sn", "host": "Dy", "guest": "Ti", "share": 0.5, "nitrogen": 0}, "what": "one cell of amorphous Dy₂Ti₂O₇", "formula": "Dy18Ti18O63", "method": "Quenched from the melt with the learned potential PET-MAD, which also gave the vibrations, and relaxed with its cell in r²SCAN (our DFT code). The gap with vibrations is from one snapshot, so its difference from the gap at rest is noisy. A gap is at Γ. It passes over one filled level for every 20 anions, and up to as many empty ones that are spread over fewer than ten atoms. The optical permittivity is from r²SCAN in VASP.", "check_against_measurements": {"summary": "This method failed its check, against internal photoemission from one group on 12 channels and photoemission from seven groups on silicon. Between channels, a change in the insulator's conduction edge over the channel's valence edge was 0.68 eV off (root mean square), where 0.5 was allowed and predicting no change gives 0.70. A change of insulator was 0.69 eV off for electrons, against 0.64, and 0.87 for holes, against 0.92. Without silica, both were about twice as far off as predicting no change. Against internal photoemission, the conduction edges of insulators other than silica lay 0.5 eV too low on silicon, on average, and 0.5 eV too high on germanium. Barriers for holes were 0.7 eV too high on average, and Al₂O₃'s and HfO₂'s on silicon 0.9 to 2.3 eV too high. Nine of the alloy channels weren't compared, SiGe among them. The channel's gap, which the barrier for electrons subtracts, is unchecked, as are the density, the permittivity and the bonds.", "properties": {}}, "known_limit": "Where our DFT code holds a lanthanide's 4f shell in the core, it uses pslibrary's PAW files with an added f projector. That projector was set by agreement with VASP, so a repeat in VASP isn't wholly independent.", "caveats": ["The learned potential treated Dy as Y. DFT has Dy with its 4f shell in the core, so the edges leave out any 4f levels.", "By our own rule, a cell is partly crystallised if its cations' strongest Bragg peak is over half a perfect crystal's. Glassy ones have 0.15 to 0.4 of it, and some lie between.", "The hybrid's gaps of these glasses can miss those of real films by about 2 eV either way. Silica's is 9.9 eV against a measured 8.9 (Afanas'ev and Stesmans, 2000)."], "quench_ps": 14.4, "partly_crystallised": false, "density_g_cm3": 6.234, "optical_permittivity_zz": 4.301, "gap_ev": {"r2scan": 3.576, "hse06": 4.81, "dielectric_dependent_pbe0": 5.409, "dielectric_dependent_pbe0_with_vibrations": 5.09}, "cations": {"Dy": {"anions_around": 7.556, "median_bond_angstrom": 2.337}, "Ti": {"anions_around": 5.333, "median_bond_angstrom": 1.907}}, "largest_force_left_ev_angstrom": 0.047, "structure_from_learned_potential": {"lattice_angstrom": [[10.958, 0.0, 0.0], [0.0, 10.958, 0.0], [0.0, 0.0, 10.958]], "sites_fractional": [["Dy", 0.3305, 0.3574, 0.6044], ["O", 0.749, 0.7765, 0.6444], ["O", 0.8997, 0.322, 0.789], ["Ti", 0.0461, 0.305, 0.4173], ["Dy", 0.2315, 0.7852, 0.5221], ["Ti", 0.7248, 0.7429, 0.2693], ["Ti", 0.389, 0.04, 0.6005], ["Dy", 0.7863, 0.9748, 0.0632], ["O", 0.7384, 0.5341, 0.9257], ["O", 0.7088, 0.2925, 0.4389], ["O", 0.9815, 0.8759, 0.0199], ["Ti", 0.9111, 0.8131, 0.5877], ["O", 0.8813, 0.3581, 0.0512], ["O", 0.885, 0.1059, 0.9249], ["O", 0.9147, 0.5943, 0.145], ["Ti", 0.3204, 0.5596, 0.3615], ["Ti", 0.6912, 0.9616, 0.5003], ["O", 0.4107, 0.7249, 0.5976], ["Dy", 0.5615, 0.7671, 0.0078], ["Ti", 0.8036, 0.2485, 0.9396], ["O", 0.913, 0.0817, 0.1781], ["O", 0.1646, 0.3964, 0.7091], ["O", 0.248, 0.144, 0.639], ["O", 0.199, 0.6804, 0.7121], ["Ti", 0.1217, 0.023, 0.6557], ["Dy", 0.0656, 0.55, 0.623], ["O", 0.2134, 0.2907, 0.4151], ["O", 0.6582, 0.271, 0.8544], ["Ti", 0.0115, 0.7566, 0.1336], ["Dy", 0.0683, 0.4515, 0.1138], ["Dy", 0.2989, 0.217, 0.2397], ["O", 0.6729, 0.5878, 0.3644], ["O", 0.1382, 0.2255, 0.8831], ["O", 0.6783, 0.6492, 0.1324], ["Dy", 0.0025, 0.9814, 0.3304], ["Dy", 0.4775, 0.8835, 0.3247], ["O", 0.1611, 0.0557, 0.2169], ["Dy", 0.5219, 0.1571, 0.9572], ["O", 0.2775, 0.9177, 0.6758], ["O", 0.1335, 0.8268, 0.2207], ["Dy", 0.8297, 0.2366, 0.6007], ["O", 0.1586, 0.2701, 0.1036], ["O", 0.6918, 0.411, 0.1902], ["O", 0.6074, 0.9724, 0.9619], ["O", 0.7388, 0.0616, 0.628], ["Ti", 0.0562, 0.2796, 0.7528], ["Ti", 0.7786, 0.5177, 0.0881], ["O", 0.9767, 0.3784, 0.5511], ["O", 0.3495, 0.9721, 0.4583], ["O", 0.8559, 0.9164, 0.4656], ["O", 0.4687, 0.2016, 0.5568], ["O", 0.3962, 0.0364, 0.2243], ["Ti", 0.5685, 0.2103, 0.4231], ["O", 0.3955, 0.2664, 0.0673], ["O", 0.3984, 0.3054, 0.8347], ["Ti", 0.2767, 0.3141, 0.9553], ["Dy", 0.5523, 0.4541, 0.8425], ["O", 0.7082, 0.1758, 0.07], ["O", 0.746, 0.7845, 0.8954], ["O", 0.9375, 0.6483, 0.7582], ["O", 0.9422, 0.1727, 0.4131], ["O", 0.4436, 0.0387, 0.7926], ["O", 0.2914, 0.7906, 0.8983], ["O", 0.1032, 0.663, 0.026], ["O", 0.4652, 0.4843, 0.4493], ["O", 0.9827, 0.3728, 0.2832], ["Ti", 0.3755, 0.6779, 0.7524], ["O", 0.3898, 0.8108, 0.1363], ["Dy", 0.0694, 0.0943, 0.024], ["Dy", 0.6344, 0.9252, 0.7681], ["O", 0.0188, 0.7128, 0.5133], ["Dy", 0.3073, 0.6272, 0.0737], ["O", 0.9879, 0.893, 0.7051], ["Dy", 0.8211, 0.2531, 0.2392], ["O", 0.2129, 0.5303, 0.234], ["O", 0.2867, 0.0248, 0.0075], ["O", 0.6412, 0.8045, 0.4148], ["Ti", 0.5666, 0.4691, 0.2992], ["O", 0.2287, 0.4663, 0.9756], ["O", 0.4929, 0.2916, 0.3053], ["Ti", 0.3061, 0.9494, 0.8494], ["O", 0.0067, 0.1482, 0.658], ["O", 0.5441, 0.9438, 0.5849], ["O", 0.6753, 0.5505, 0.7011], ["O", 0.8749, 0.8165, 0.238], ["O", 0.4212, 0.5201, 0.7074], ["O", 0.1398, 0.9851, 0.8394], ["O", 0.6282, 0.0566, 0.3759], ["Dy", 0.5848, 0.6398, 0.5461], ["O", 0.4491, 0.542, 0.2188], ["O", 0.6415, 0.8644, 0.1875], ["Dy", 0.0792, 0.7793, 0.8531], ["O", 0.4605, 0.5963, 0.9505], ["O", 0.5126, 0.7745, 0.8023], ["Ti", 0.7753, 0.6529, 0.7948], ["O", 0.2249, 0.5404, 0.4968], ["O", 0.106, 0.9542, 0.5059], ["Ti", 0.2786, 0.9448, 0.1537], ["O", 0.3457, 0.7221, 0.3647]]}, "structure_after_r2scan": {"lattice_angstrom": [[10.645, -0.184, 0.248], [-0.184, 10.85, 0.052], [0.248, 0.052, 11.066]], "sites_fractional": [["Dy", 0.3262, 0.3736, 0.5683], ["O", 0.7388, 0.7757, 0.6398], ["O", 0.9218, 0.3343, 0.7909], ["Ti", 0.0289, 0.3067, 0.4107], ["Dy", 0.2265, 0.7724, 0.5447], ["Ti", 0.7398, 0.7207, 0.273], ["Ti", 0.4004, 0.0705, 0.6047], ["Dy", 0.7841, 0.9708, 0.0443], ["O", 0.7008, 0.5577, 0.9354], ["O", 0.7136, 0.2766, 0.4524], ["O", 0.9785, 0.8735, 0.0258], ["Ti", 0.9119, 0.7976, 0.59], ["O", 0.8698, 0.3754, 0.0389], ["O", 0.8989, 0.1121, 0.921], ["O", 0.8791, 0.6009, 0.1575], ["Ti", 0.2999, 0.5829, 0.352], ["Ti", 0.702, 0.9623, 0.4957], ["O", 0.4102, 0.7301, 0.618], ["Dy", 0.5743, 0.7446, 0.0043], ["Ti", 0.8098, 0.25, 0.9364], ["O", 0.9123, 0.0743, 0.1747], ["O", 0.1675, 0.3913, 0.6986], ["O", 0.2507, 0.1607, 0.6383], ["O", 0.1922, 0.6672, 0.7291], ["Ti", 0.1218, 0.0275, 0.6335], ["Dy", 0.0454, 0.5343, 0.6364], ["O", 0.2034, 0.3044, 0.4096], ["O", 0.6746, 0.2633, 0.8389], ["Ti", 0.0119, 0.7502, 0.1311], ["Dy", 0.0529, 0.4467, 0.1212], ["Dy", 0.3084, 0.1985, 0.2631], ["O", 0.6798, 0.5782, 0.3729], ["O", 0.147, 0.2312, 0.9014], ["O", 0.6365, 0.6191, 0.1609], ["Dy", 0.0041, 0.9817, 0.3288], ["Dy", 0.5, 0.8947, 0.3135], ["O", 0.1803, 0.0328, 0.2145], ["Dy", 0.5155, 0.1475, 0.9742], ["O", 0.2808, 0.9345, 0.6613], ["O", 0.1689, 0.8074, 0.1614], ["Dy", 0.8134, 0.2462, 0.6289], ["O", 0.1557, 0.2613, 0.1281], ["O", 0.6767, 0.3936, 0.1946], ["O", 0.5955, 0.9593, 0.9578], ["O", 0.7437, 0.0548, 0.6297], ["Ti", 0.0742, 0.2653, 0.7622], ["Ti", 0.7571, 0.5086, 0.0892], ["O", 0.9554, 0.3812, 0.5403], ["O", 0.4085, 0.0765, 0.4347], ["O", 0.8704, 0.9104, 0.4756], ["O", 0.49, 0.2321, 0.5903], ["O", 0.4273, 0.0355, 0.1949], ["Ti", 0.5604, 0.2042, 0.4366], ["O", 0.4043, 0.2681, 0.0989], ["O", 0.4084, 0.2938, 0.8724], ["Ti", 0.2814, 0.3112, 0.9924], ["Dy", 0.5466, 0.4437, 0.8349], ["O", 0.7061, 0.171, 0.0638], ["O", 0.7656, 0.8028, 0.8944], ["O", 0.9202, 0.6599, 0.7467], ["O", 0.9448, 0.1601, 0.4067], ["O", 0.4513, 0.0433, 0.7804], ["O", 0.2909, 0.8004, 0.8941], ["O", 0.0726, 0.6436, 0.0113], ["O", 0.4502, 0.5101, 0.4388], ["O", 0.9532, 0.3656, 0.2808], ["Ti", 0.373, 0.6599, 0.7664], ["O", 0.4147, 0.8057, 0.1293], ["Dy", 0.0758, 0.0878, 0.0327], ["Dy", 0.6264, 0.9268, 0.7615], ["O", 0.0191, 0.6983, 0.5153], ["Dy", 0.2846, 0.6435, 0.0725], ["O", 0.013, 0.8848, 0.6854], ["Dy", 0.7992, 0.2281, 0.2535], ["O", 0.1731, 0.5652, 0.2421], ["O", 0.3043, 0.0388, 0.9933], ["O", 0.6528, 0.8013, 0.4086], ["Ti", 0.5539, 0.4843, 0.2892], ["O", 0.2269, 0.4622, 0.0009], ["O", 0.4885, 0.3047, 0.3338], ["Ti", 0.2994, 0.9581, 0.8389], ["O", 0.0033, 0.1494, 0.656], ["O", 0.5404, 0.9489, 0.5702], ["O", 0.6838, 0.5348, 0.694], ["O", 0.9031, 0.8012, 0.264], ["O", 0.4229, 0.5106, 0.6982], ["O", 0.1336, 0.9892, 0.8393], ["O", 0.6582, 0.0597, 0.3659], ["Dy", 0.5808, 0.6354, 0.5518], ["O", 0.4132, 0.5389, 0.2162], ["O", 0.6702, 0.8458, 0.1784], ["Dy", 0.0606, 0.7795, 0.8532], ["O", 0.4315, 0.5964, 0.9301], ["O", 0.5552, 0.7363, 0.795], ["Ti", 0.7491, 0.6659, 0.7877], ["O", 0.2162, 0.5516, 0.5008], ["O", 0.1347, 0.9652, 0.4844], ["Ti", 0.3039, 0.9392, 0.1306], ["O", 0.3392, 0.7489, 0.3718]]}, "run_times": ["r²SCAN and HSE06 on the channel's crystal in our DFT code (8 atoms): 55 s on 16 vCPUs (Intel Xeon).", "melt, quench and vibrations of the glass with PET-MAD, 6 runs (99 atoms): 981 to 2,025 s each on 4 vCPUs (AMD EPYC, Intel Xeon).", "r²SCAN relaxation of the glass in our DFT code, 6 runs (99 atoms): 337 to 877 s each on 16 vCPUs (Intel Xeon).", "levels of the glass in our DFT code, once with HSE06 and twice with dielectric-dependent PBE0, 6 runs (99 atoms): 221 to 530 s each on 16 vCPUs (AMD EPYC, Intel Xeon).", "melt and quench of the insulator on the channel with PET-MAD, 10 runs (236 atoms): 574 to 1,165 s each on 16 vCPUs (AMD EPYC, Intel Xeon).", "r²SCAN relaxation of the stack in our DFT code, 10 runs (236 atoms): 508 to 1,145 s each on 16 vCPUs (Intel Xeon)."]}